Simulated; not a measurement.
{"formula": "CdMoTeO6", "space_group": "P-42_1m", "property": "one free layer's structure and bands, and the energy to peel it off the crystal", "method": {"name": "r²SCAN+rVV10, with HSE06 for the gap that is marked so", "program": "dft", "known_error": "In our tests its exfoliation energies lay within the wide scatter of measurements for three crystals and 35% under the one measurement for a fourth, the gaps of 11 monolayers were on average a fifth narrower than tunnelling spectra give on a substrate (which itself narrows them), and the ionisation energies of three dichalcogenides were within 0.15 eV of the usual values on a substrate, so that with the narrow gaps their affinities came out 0.4 to 0.6 eV too large, while wide-gap BN's ionisation energy was 1.5 eV too small. Those tests were all without HSE06."}, "notes": ["The layer's other figures leave out spin–orbit coupling.", "The shortest contact between the crystal's layers is O–O.", "The layer was relaxed with about 14 Å of vacuum between its images, keeping its symmetry, and wasn't tested for distortions or unstable vibrations. Its cell is converged to about 0.3% by its stress, with any steps made between relaxations in fixed cells.", "The space group and the ground state are the bulk crystal's, as are the sizes of the errors in the later notes, though their warnings about the method hold for the layer too.", "The remaining notes are on the crystal's structure and ground state.", "In a wide-gap oxide of Ti, V, Nb, Ta, Mo or W, the gap in r²SCAN+rVV10 is typically 0 to 15% below the measured edge of absorption, by our tests."], "caution": "Some of these results are doubtful; see the notes after them.", "values": {"exfoliation_energy_meV_per_Å2": 34.6, "exfoliation_energy_meV_per_atom": 53, "layer_band_gap_eV": 3.59, "layer_gap_is_direct": false, "layer_least_direct_gap_eV": 3.69, "layer_valence_top_at": "M", "layer_conduction_bottom_at": "X", "layer_band_gap_hse06_eV": 4.44, "layer_band_gap_with_spin_orbit_eV": 3.57, "layer_ionisation_energy_eV": 8.29, "layer_electron_affinity_eV": 4.71, "layer_magnetic_order": "none", "layer_thickness_between_outermost_nuclei_Å": 7.75, "layer_strain_when_freed_percent": 0.0, "layer_spacing_in_the_crystal_Å": 8.99, "shortest_contact_between_layers_Å": 2.99}, "structure": {"free_layer": {"layer_group_in_its_standard_setting": "p-42_1m", "cell": {"a": 5.261, "b": 5.261, "gamma": 90.0}, "columns": ["element", "x", "y", "height_Å"], "atoms": [["Cd", 0.0, 0.0, 0.0], ["Cd", 0.5, 0.5, 0.0], ["Mo", 0.5, 0.0, -2.844], ["Mo", 0.0, 0.5, 2.844], ["Te", 0.0, 0.5, -2.347], ["Te", 0.5, 0.0, 2.347], ["O", 0.3174, 0.1826, -3.874], ["O", 0.6826, 0.8174, -3.874], ["O", 0.2801, 0.7801, -1.934], ["O", 0.7199, 0.2199, -1.934], ["O", 0.1937, 0.3063, -1.125], ["O", 0.8063, 0.6937, -1.125], ["O", 0.3063, 0.8063, 1.125], ["O", 0.6937, 0.1937, 1.125], ["O", 0.2199, 0.2801, 1.934], ["O", 0.7801, 0.7199, 1.934], ["O", 0.1826, 0.6826, 3.874], ["O", 0.8174, 0.3174, 3.874]], "relaxed_in": "r²SCAN+rVV10"}, "bulk_crystal": {"cell": {"a": 5.261, "c": 8.991}, "sites": [["Cd", "2a", 0, 0, 0], ["Mo", "2c", 0, 0.5, 0.3155], ["Te", "2c", 0, 0.5, 0.7383], ["O", "4e", 0.1821, 0.6821, 0.4321], ["O", "4e", 0.2823, 0.7823, 0.7869], ["O", "4e", 0.306, 0.806, 0.1258]], "relaxed_in": "r²SCAN+rVV10", "starting_structure": "a measured one from the Crystallography Open Database"}}, "ground_state": {"method": "r²SCAN+rVV10", "program": "dft", "energy_above_hull_meV_per_atom": 9, "magnetic_order": "none"}, "notes_on_the_results": {"notes": ["Where the edges lie is less sure than the gap, since other valleys may come close.", "In HSE06, by the DFT code, at the same positions and without spin–orbit coupling, the layer's gap is 4.44 eV, indirect by 0.15 eV. The crystal's gap in HSE06 is 4.32 eV.", "In the DFT code's r²SCAN+rVV10, the layer's gap is 3.57 eV with spin–orbit coupling and 3.59 eV without."]}, "run_times": {"this_property": ["r²SCAN+rVV10 single point, 9 runs (18 atoms): from 12 s (16 k-points, cell with vacuum) to 30 s (75 k-points) on 4 vCPUs (AMD EPYC), summing to 3.2 min.", "r²SCAN+rVV10 relaxation in a fixed cell, 2 runs (18 atoms, 25 k-points, cell with vacuum, 6 steps): 13 to 17 s each on 16 vCPUs (AMD EPYC).", "r²SCAN+rVV10 single point with band energies, 11 runs (18 atoms): from 11 s (25 k-points, bands at 12 k-points, cell with vacuum) to 25 s (18 k-points, bands at 40 k-points) on 16 vCPUs (AMD EPYC), summing to 2.8 min.", "r²SCAN+rVV10 single point with band energies (18 atoms, 18 k-points, bands at 6 k-points): 26 s on 4 vCPUs (AMD EPYC).", "HSE06 single point with band energies, 2 runs (18 atoms): 39 s (16 k-points, bands at 2 k-points, cell with vacuum) and 45 s (32 k-points, bands at 3 k-points) on 16 vCPUs.", "r²SCAN+rVV10+SOC single point with band energies (18 atoms, 16 k-points, bands at 12 k-points, cell with vacuum): 39 s on 16 vCPUs (AMD EPYC).", "Together these used 1.7 vCPU-hours."]}}